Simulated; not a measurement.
{"formula": "GdFe2B2", "space_group": "I4/mmm", "property": "Bader charges", "method": {"name": "r²SCAN, with Bader's analysis of the density", "program": "our DFT code", "known_error": "In our tests on over 100 crystals, our DFT code's and VASP's mean charges of an element differed by 0.01 e in the median, and by about 0.3 e at most, in perchlorates, where our DFT code's match a calculation with all the electrons."}, "notes": ["A Bader charge is not an oxidation state: in a salt it's usually smaller, and in an alloy it also counts how the atoms share the space.", "Our own script averages the atoms' charges, and gives any maximum of the density on a bond between two like atoms of a non-metal or metalloid to those atoms.", "Electrons between the atoms, as in an electride, count as an atom's unless the density has a maximum there.", "The remaining notes are on the crystal's structure and ground state.", "r²SCAN puts the magnetic metals Cr, Fe and Co too low in energy beside many of their compounds, so one that has been made can seem unstable, most of all where that element is among its competing phases.", "r²SCAN can give a metal moments that are too large, or that the real one lacks, and can choose the wrong order."], "caution": "The crystal's structure or ground state is in some doubt; see the notes after the results.", "values": {"mean_charges_e": {"Gd": 1.58, "Fe": 0.17, "B": -0.96}, "mean_basin_volumes_Å3": {"Gd": 15.9, "Fe": 10.9, "B": 11.9}}, "structure": {"cell": {"a": 3.467, "c": 10.224}, "sites": [["Gd", "2a", 0, 0, 0], ["Fe", "4d", 0, 0.5, 0.25], ["B", "4e", 0, 0, 0.3593]], "relaxed_in": "r²SCAN", "starting_structure": "a calculated one from the Open Quantum Materials Database"}, "ground_state": {"method": "r²SCAN", "program": "our DFT code", "energy_above_hull_meV_per_atom": 48, "magnetic_order": "ferrimagnetic"}, "notes_on_the_results": {"notes": ["The remaining notes are on the crystal's structure and ground state.", "One compound that might be among its lowest competing phases, Gd₂Fe₇B₇ (from the Materials Project, space group Pccn, with 128 atoms in its primitive cell), went uncalculated, so the energy above the hull may be too low.", "Learned potentials relaxed some other structures of this formula and put them higher, and DFT didn't calculate them, so one may still be lower."]}, "run_times": {"this_property": ["Our DFT code, r²SCAN single point with Bader charges (5 atoms, 1,600 k-points, spin-polarised): 51 s on 4 vCPUs (AMD EPYC)."]}}